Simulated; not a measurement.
{"subject": "A step of wet etching: the Si–N bond of Si(OH)₃–N(CH₃)₂, attacked in water by H₃O⁺ (hydrolysis), with 3 further water molecules", "context": "The cluster is a free molecule that stands for one site of SiCN, with no lattice to hold it. The etchant is met in acid baths. Clusters and etchants are crossed systematically, so this needn't be a workable etch, and one step's rate isn't a film's etch rate.", "cluster_smiles": "C[N:2](C)[Si:1](O)(O)O", "etchant_smiles": "[OH3+:3]", "numbered_atoms": "1 is the centre, 2 leaves it, and 3 or an atom like it attacks. Protons on N, O, S and halogens are free to move, so the names are of the starting forms.", "total_charge": 1, "method": {"search": "A learned potential (OrbMol-v2), with a correction for the solvent that we fitted to DFT, searched at random for the complexes, intermediates and saddles, with protons passing directly or by way of the other molecules. It kept only paths on which the named etchant breaks the named bond, though a water may bind the centre too, and which leave the cluster's other bonds whole. So an attack by another of the molecules, on another bond or on a capping group may be faster. Most of that search ran on a quicker network that we taught to copy the potential, which then refined the lowest. All structures are closed shells, so no path by way of radicals, or of the solid's own electrons and holes, was searched.", "structures_and_vibrations": "B3LYP-D4 in PySCF, in a C-PCM continuum of water with SMD's radii (but at least 2 Å for metals), then converged the lowest candidates, followed each saddle downhill to both its ends by relaxations in short steps, and gave the vibrations, by differences of its forces. Its basis is def2-SVP on H to F, and def2-TZVP on heavier atoms without the main groups' f functions, with diffuse functions on N, chalcogens and halogens. Every structure, vibration and energy here is from DFT or beyond. ", "energies": "Final energies are single points by PySCF, in the def2-TZVPD basis with density fitting, in SMD's continuum of water at 25 °C, with SMD18's radii for Br and I and at least 2 Å for each metal. Elements past Kr have def2's scalar-relativistic core potentials, and there is no other relativity, no spin–orbit coupling and no counterpoise correction. The second continuum is C-PCM, with 1.2 times the van der Waals radii (1.32 Å for H, and at least 2.4 Å for metals) and no surface tensions. The values in a vacuum are on the same structures. There most ions with two or more negative charges don't bind their last electrons, which only the basis holds in. CCSD(T) is a composite estimate of its basis limit in a vacuum, with ωB97M-V's solvation energy added: Hartree–Fock in quadruple zeta, MP2's correlation extrapolated from triple and quadruple zeta (both by PySCF), and Psi4's DLPNO-CCSD(T) less its local MP2 in triple zeta, with its normal cut-offs, but for a tight one on pairs and looser ones on triples. The bases are jun-cc-pV(n+d)Z for H, B to F and Al to Cl, cc-pwCVnZ for the d block, and aug-cc-pwCVnZ less its highest diffuse shell for the heavier p block, with core potentials from Cu on. The d block's outer cores and the heavier p block's d shells are correlated, and other cores are frozen. On 14 small reactions of ours, the local approximation was 0.014 eV (0.6% of their mean size) from canonical CCSD(T) on average, and at most 0.04 eV (3%), and bound every complex a little too weakly.", "charges_and_bond_orders": "Charges, Wiberg's bond orders (both in intrinsic atomic orbitals) and frontier levels are ωB97M-V's in SMD. Atoms are numbered by their lines in that point's own structure, and angles are in degrees.", "free_energies": "A free energy adds to each method's energy the zero-point and thermal terms of a rigid rotor and harmonic oscillator, with Grimme's free-rotor entropy for soft modes, at 1 mol/L. Each state is the lowest arrangement that was found for it, with no symmetry number or entropy of conformers, so values are for one bond. Changes of conformer and of hydrogen bonds, the moves of protons away from an intermediate's centre or within the reactants' and products' complexes, and a metal's uptake of water are all taken to be fast.", "barriers_and_rates": "The barrier is the largest rise in free energy along the path, from the separate reactants, their complex, or any intermediate that is reached before that rise's top. B3LYP-D4, with estimated thermal terms, judges which minima off the path are so reached. But where such a minimum seemed deep enough to raise the barrier, and its way in lay within about 30 kJ/mol of that top, ωB97M-V at 25 °C settles it for all methods. Every method's barrier is along the path that is lowest by ωB97M-V, which needn't be its own lowest. Rates are Eyring's, with no tunnelling or recrossing. The continuum is that of pure water at 25 °C at every temperature, which is a rough stand-in for a hot or concentrated bath, and its own entropy is counted in the energy. Bringing molecules together costs a gas's entropy here, so a barrier from the separate reactants probably grows too fast with temperature, by roughly 15 kJ/mol in 100 K, and these rates give no reliable activation energy."}, "known_errors": "These calculations missed their check against measurements, in every method. On 31 measured rates of molecules in water, ωB97M-V's barriers are 13 kJ/mol (17%) off on average, which is over a hundredfold in rate. It orders 49 of 53 clearly different pairs of molecules' rates rightly, but its differences are about as far off as the measured ones are large. Against 19 etch rates of Si, Ge and their compounds, each taken as one site's barrier, it's 27 kJ/mol (30%) off, and orders only 16 of 21 clear pairs rightly, so it doesn't predict selectivities. Its 22 activation energies are 30 kJ/mol (51%) too low on average. No molecule tested an oxidation, fluoride's attack on Si, or any bond of Si or Ge but Si–O, and nothing tested HfO₂, ZrO₂, a low-k film or any III–V compound but AlN. For Si–N bonds, ωB97M-V's barriers are 38 kJ/mol (40%) too low on average against six etch rates of silicon nitride, and they wrongly make it faster than silica in dilute HF. Water's own path also runs in such a bath, so a barrier above water's doesn't mean that this etchant slows the step. In our own tests, three new searches in place of the one, with an earlier and less thorough way of following them up, moved 102 barriers by 4 kJ/mol (6%) on average, 13 of them by over 10, and by at most 26. Converging and vibrating the structures again in a triple-zeta basis on every atom moved 21 smaller cases' barriers by 1.2 kJ/mol (1.4%) on average, and by at most 4. The forces leave out the grid's response. Adding it, on a finer grid, moved 34 structures' free energies by 0.3 kJ/mol on average (0.4% of a typical barrier), and by at most 3.", "separate_reactants": {"about": "The zero of every level is the cluster alone at 1 mol/L, and the etchant together with its waters at 1 mol/L, each in the continuum.", "cluster": {"centre": "Si4", "centre's_charge": 1.89, "centre's_neighbours": [{"atoms": "Si4–N2", "group": "N(C)(C), which leaves", "length_ang": 1.695, "bond_order": 0.79, "charge": -0.72, "hydrogen_bonds_accepted": 0}, {"atoms": "Si4–O5", "group": "OH", "length_ang": 1.651, "bond_order": 0.72, "charge": -0.92, "hydrogen_bonds_accepted": 0, "angle_from_the_leaving_atom": 117}, {"atoms": "Si4–O6", "group": "OH", "length_ang": 1.644, "bond_order": 0.74, "charge": -0.92, "hydrogen_bonds_accepted": 0, "angle_from_the_leaving_atom": 107}, {"atoms": "Si4–O7", "group": "OH", "length_ang": 1.646, "bond_order": 0.74, "charge": -0.91, "hydrogen_bonds_accepted": 0, "angle_from_the_leaving_atom": 110}], "highest_filled_eV": -8.751, "lowest_empty_eV": 0.744}, "etchant_with_its_waters": {"molecules": "H₃O⁺ + 3 H₂O", "highest_filled_eV": -12.24, "imaginary_modes_counted_as_real_per_cm": ["30i"]}}, "mechanism": "associative: the centre takes a new group, and the bond breaks afterwards", "lowest_path_found": [{"point": "the reactants' complex", "molecules": "SiC₂H₁₀NO₃⁺ + 4 H₂O", "free_energy_at_25_C_kJ_per_mol": {"ωB97M-V": -26.3, "PBE0-D3(BJ)": -28.5, "r²SCAN-D4": -31.1, "LC-ωPBE-D3(BJ)": -23.1, "ωB97M-V in C-PCM": -34.0}, "energy_without_thermal_terms_by_ωB97M-V_kJ_per_mol": -104.1, "centre": "Si4", "centre's_charge": 1.93, "centre's_neighbours": [{"atoms": "Si4–N2", "group": "NH(C)(C), which leaves", "length_ang": 1.849, "bond_order": 0.51, "charge": -0.53, "hydrogen_bonds_accepted": 0}, {"atoms": "Si4–O5", "group": "OH", "length_ang": 1.606, "bond_order": 0.83, "charge": -0.93, "hydrogen_bonds_accepted": 0, "angle_from_the_leaving_atom": 106}, {"atoms": "Si4–O6", "group": "OH", "length_ang": 1.62, "bond_order": 0.79, "charge": -0.9, "hydrogen_bonds_accepted": 0, "angle_from_the_leaving_atom": 107}, {"atoms": "Si4–O7", "group": "OH", "length_ang": 1.608, "bond_order": 0.82, "charge": -0.92, "hydrogen_bonds_accepted": 0, "angle_from_the_leaving_atom": 106}]}, {"point": "saddle 1", "what": "Between the two ends of its descents, Si4–O9 forms.", "unstable_mode_per_cm": "127i", "that_mode_mostly_changes": ["Si4–O9"], "free_energy_at_25_C_kJ_per_mol": {"ωB97M-V": -16.3, "PBE0-D3(BJ)": -8.7, "r²SCAN-D4": -15.2, "LC-ωPBE-D3(BJ)": -10.1, "ωB97M-V in C-PCM": -24.0}, "energy_without_thermal_terms_by_ωB97M-V_kJ_per_mol": -93.4, "centre": "Si4", "centre's_charge": 1.87, "centre's_neighbours": [{"atoms": "Si4–N2", "group": "NH(C)(C), which leaves", "length_ang": 1.898, "bond_order": 0.48, "charge": -0.48, "hydrogen_bonds_accepted": 0}, {"atoms": "Si4–O5", "group": "OH", "length_ang": 1.626, "bond_order": 0.78, "charge": -0.92, "hydrogen_bonds_accepted": 0, "angle_from_the_leaving_atom": 95}, {"atoms": "Si4–O6", "group": "OH", "length_ang": 1.64, "bond_order": 0.75, "charge": -0.91, "hydrogen_bonds_accepted": 0, "angle_from_the_leaving_atom": 93}, {"atoms": "Si4–O7", "group": "OH", "length_ang": 1.624, "bond_order": 0.79, "charge": -0.92, "hydrogen_bonds_accepted": 0, "angle_from_the_leaving_atom": 95}, {"atoms": "Si4–O9", "group": "OH₂", "length_ang": 2.253, "bond_order": 0.24, "charge": -0.72, "hydrogen_bonds_accepted": 0, "angle_from_the_leaving_atom": 176}]}, {"point": "intermediate 1", "what": "an adduct", "molecules": "SiC₂H₁₂NO₄⁺ + 3 H₂O", "free_energy_at_25_C_kJ_per_mol": {"ωB97M-V": -22.7, "PBE0-D3(BJ)": -14.7, "r²SCAN-D4": -23.0, "LC-ωPBE-D3(BJ)": -17.5, "ωB97M-V in C-PCM": -27.2}, "energy_without_thermal_terms_by_ωB97M-V_kJ_per_mol": -106.9, "centre": "Si4", "centre's_charge": 1.85, "centre's_neighbours": [{"atoms": "Si4–N2", "group": "NH(C)(C), which leaves", "length_ang": 1.95, "bond_order": 0.44, "charge": -0.48, "hydrogen_bonds_accepted": 0}, {"atoms": "Si4–O5", "group": "OH", "length_ang": 1.654, "bond_order": 0.72, "charge": -0.91, "hydrogen_bonds_accepted": 0, "angle_from_the_leaving_atom": 89}, {"atoms": "Si4–O6", "group": "OH", "length_ang": 1.652, "bond_order": 0.73, "charge": -0.91, "hydrogen_bonds_accepted": 0, "angle_from_the_leaving_atom": 90}, {"atoms": "Si4–O7", "group": "OH", "length_ang": 1.643, "bond_order": 0.76, "charge": -0.93, "hydrogen_bonds_accepted": 0, "angle_from_the_leaving_atom": 90}, {"atoms": "Si4–O9", "group": "OH₂", "length_ang": 1.927, "bond_order": 0.41, "charge": -0.71, "hydrogen_bonds_accepted": 0, "angle_from_the_leaving_atom": 177}]}, {"point": "saddle 2", "what": "Between the two ends of its descents, Si4–N2 breaks, H20 moves from O7 to N2, H23 moves from O8 to O10, H27 moves from O10 to O11 and H28 moves from O11 to O7.", "unstable_mode_per_cm": "162i", "that_mode_mostly_changes": ["N2–Si4", "O8–H23", "O10–H23"], "free_energy_at_25_C_kJ_per_mol": {"ωB97M-V": 4.4, "PBE0-D3(BJ)": 4.0, "r²SCAN-D4": -5.6, "LC-ωPBE-D3(BJ)": 7.0, "ωB97M-V in C-PCM": 6.6}, "energy_without_thermal_terms_by_ωB97M-V_kJ_per_mol": -60.3, "centre": "Si4", "centre's_charge": 1.89, "centre's_neighbours": [{"atoms": "Si4–N2", "group": "NH(C)(C), which leaves", "length_ang": 2.437, "bond_order": 0.23, "charge": -0.5, "hydrogen_bonds_accepted": 0}, {"atoms": "Si4–O5", "group": "OH", "length_ang": 1.646, "bond_order": 0.75, "charge": -0.9, "hydrogen_bonds_accepted": 0, "angle_from_the_leaving_atom": 84}, {"atoms": "Si4–O6", "group": "OH", "length_ang": 1.647, "bond_order": 0.74, "charge": -0.9, "hydrogen_bonds_accepted": 0, "angle_from_the_leaving_atom": 85}, {"atoms": "Si4–O7", "group": "OH", "length_ang": 1.656, "bond_order": 0.71, "charge": -0.86, "hydrogen_bonds_accepted": 1, "angle_from_the_leaving_atom": 83}, {"atoms": "Si4–O8", "group": "OH", "length_ang": 1.702, "bond_order": 0.6, "charge": -0.83, "hydrogen_bonds_accepted": 1, "angle_from_the_leaving_atom": 177}], "other_changing_bonds": [{"atoms": "O8–H23", "length_ang": 1.319, "bond_order": 0.32}, {"atoms": "O10–H23", "length_ang": 1.116, "bond_order": 0.51}, {"atoms": "O10–H27", "length_ang": 1.03, "bond_order": 0.64}, {"atoms": "O11–H27", "length_ang": 1.536, "bond_order": 0.19}], "other_imaginary_modes_counted_as_real_per_cm": ["10i"]}, {"point": "the products' complex", "molecules": "SiH₄O₄ + C₂H₈N⁺ + 3 H₂O", "free_energy_at_25_C_kJ_per_mol": {"ωB97M-V": -96.0, "PBE0-D3(BJ)": -96.9, "r²SCAN-D4": -100.1, "LC-ωPBE-D3(BJ)": -93.8, "ωB97M-V in C-PCM": -103.3}, "energy_without_thermal_terms_by_ωB97M-V_kJ_per_mol": -171.6, "centre": "Si4", "centre's_charge": 1.94, "centre's_neighbours": [{"atoms": "Si4–N2", "group": "NH₂(C)(C), which leaves", "length_ang": 3.759, "bond_order": 0, "charge": -0.33, "hydrogen_bonds_accepted": 0}, {"atoms": "Si4–O5", "group": "OH", "length_ang": 1.626, "bond_order": 0.77, "charge": -0.94, "hydrogen_bonds_accepted": 0}, {"atoms": "Si4–O6", "group": "OH", "length_ang": 1.623, "bond_order": 0.79, "charge": -0.94, "hydrogen_bonds_accepted": 0}, {"atoms": "Si4–O7", "group": "OH", "length_ang": 1.653, "bond_order": 0.7, "charge": -0.9, "hydrogen_bonds_accepted": 1}, {"atoms": "Si4–O9", "group": "OH", "length_ang": 1.638, "bond_order": 0.75, "charge": -0.92, "hydrogen_bonds_accepted": 0}]}], "barrier": {"at_25_C_kJ_per_mol": {"ωB97M-V": 30.7, "PBE0-D3(BJ)": 32.5, "r²SCAN-D4": 25.5, "LC-ωPBE-D3(BJ)": 30.1, "ωB97M-V in C-PCM": 40.6}, "range_over_the_methods_kJ_per_mol": 15.1, "that_range_as_percent_of_ωB97M-V's_barrier": 49, "by_ωB97M-V_it_runs": "from the reactants' complex to saddle 2", "its_parts_by_ωB97M-V_kJ_per_mol": {"energy_in_a_vacuum": 48.3, "the_continuum": -4.5, "zero_point_energy": -9.5, "thermal_enthalpy": -0.1, "minus_T_times_entropy": -3.5}, "the_same_rise_by_the_structures'_B3LYP-D4_kJ_per_mol": 47.5}, "rates": [{"celsius": 25, "barrier_by_ωB97M-V_kJ_per_mol": 30.7, "log10_of_the_rate_per_second_with_1_mol_per_L_of_etchant": {"ωB97M-V": 7.4, "PBE0-D3(BJ)": 7.1, "r²SCAN-D4": 8.3, "LC-ωPBE-D3(BJ)": 7.5, "ωB97M-V in C-PCM": 5.7}, "log10_of_the_dilute_rate_constant_from_the_separate_reactants_by_ωB97M-V_L_per_mol_s": "so high that the reactants' meeting would limit it"}, {"celsius": 80, "barrier_by_ωB97M-V_kJ_per_mol": 30.5, "log10_of_the_rate_per_second_with_1_mol_per_L_of_etchant": {"ωB97M-V": 8.4, "PBE0-D3(BJ)": 8.1, "r²SCAN-D4": 9.1, "LC-ωPBE-D3(BJ)": 8.4, "ωB97M-V in C-PCM": 6.9}}, {"celsius": 160, "barrier_by_ωB97M-V_kJ_per_mol": 30.6, "log10_of_the_rate_per_second_with_1_mol_per_L_of_etchant": {"ωB97M-V": 9.3, "PBE0-D3(BJ)": 9.1, "r²SCAN-D4": 9.9, "LC-ωPBE-D3(BJ)": 9.0, "ωB97M-V in C-PCM": 8.1}}], "another_path": {"mechanism": "associative: the centre takes a new group, and the bond breaks afterwards", "points": ["the reactants' complex", "saddle 1", "intermediate 1", {"point": "saddle 3", "what": "Between the two ends of its descents, H27 moves from O10 to O11.", "unstable_mode_per_cm": "460i", "that_mode_mostly_changes": ["O10–H27", "O11–H27"], "free_energy_at_25_C_kJ_per_mol": {"ωB97M-V": -10.2, "PBE0-D3(BJ)": -9.3, "r²SCAN-D4": -18.9, "LC-ωPBE-D3(BJ)": -8.8, "ωB97M-V in C-PCM": -11.7}, "energy_without_thermal_terms_by_ωB97M-V_kJ_per_mol": -89.7, "centre": "Si4", "centre's_charge": 1.85, "centre's_neighbours": [{"atoms": "Si4–N2", "group": "NH(C)(C), which leaves", "length_ang": 2.012, "bond_order": 0.41, "charge": -0.48, "hydrogen_bonds_accepted": 0}, {"atoms": "Si4–O5", "group": "OH", "length_ang": 1.661, "bond_order": 0.72, "charge": -0.91, "hydrogen_bonds_accepted": 0, "angle_from_the_leaving_atom": 86}, {"atoms": "Si4–O6", "group": "OH", "length_ang": 1.647, "bond_order": 0.74, "charge": -0.92, "hydrogen_bonds_accepted": 0, "angle_from_the_leaving_atom": 86}, {"atoms": "Si4–O7", "group": "OH", "length_ang": 1.675, "bond_order": 0.69, "charge": -0.88, "hydrogen_bonds_accepted": 1, "angle_from_the_leaving_atom": 92}, {"atoms": "Si4–O10", "group": "OH", "length_ang": 1.814, "bond_order": 0.5, "charge": -0.79, "hydrogen_bonds_accepted": 1, "angle_from_the_leaving_atom": 178}], "other_changing_bonds": [{"atoms": "O10–H27", "length_ang": 1.244, "bond_order": 0.39}, {"atoms": "O11–H27", "length_ang": 1.175, "bond_order": 0.45}]}, {"point": "intermediate 2", "what": "an adduct", "molecules": "SiC₂H₁₁NO₄ + H₃O⁺ + 2 H₂O", "free_energy_at_25_C_kJ_per_mol": {"ωB97M-V": -10.9, "PBE0-D3(BJ)": -11.1, "r²SCAN-D4": -19.9, "LC-ωPBE-D3(BJ)": -12.3, "ωB97M-V in C-PCM": -13.3}, "energy_without_thermal_terms_by_ωB97M-V_kJ_per_mol": -88.4, "centre": "Si4", "centre's_charge": 1.85, "centre's_neighbours": [{"atoms": "Si4–N2", "group": "NH(C)(C), which leaves", "length_ang": 1.99, "bond_order": 0.41, "charge": -0.47, "hydrogen_bonds_accepted": 0}, {"atoms": "Si4–O5", "group": "OH", "length_ang": 1.665, "bond_order": 0.72, "charge": -0.91, "hydrogen_bonds_accepted": 0, "angle_from_the_leaving_atom": 87}, {"atoms": "Si4–O6", "group": "OH", "length_ang": 1.674, "bond_order": 0.68, "charge": -0.88, "hydrogen_bonds_accepted": 1, "angle_from_the_leaving_atom": 87}, {"atoms": "Si4–O7", "group": "OH", "length_ang": 1.66, "bond_order": 0.73, "charge": -0.91, "hydrogen_bonds_accepted": 0, "angle_from_the_leaving_atom": 87}, {"atoms": "Si4–O9", "group": "OH", "length_ang": 1.8, "bond_order": 0.53, "charge": -0.82, "hydrogen_bonds_accepted": 1, "angle_from_the_leaving_atom": 177}]}, {"point": "saddle 4", "what": "Between the two ends of its descents, Si4–N2 breaks.", "unstable_mode_per_cm": "87i", "that_mode_mostly_changes": ["N2–Si4"], "free_energy_at_25_C_kJ_per_mol": {"ωB97M-V": 9.8, "PBE0-D3(BJ)": 9.4, "r²SCAN-D4": 0.8, "LC-ωPBE-D3(BJ)": 14.8, "ωB97M-V in C-PCM": 11.8}, "energy_without_thermal_terms_by_ωB97M-V_kJ_per_mol": -74.1, "centre": "Si4", "centre's_charge": 1.9, "centre's_neighbours": [{"atoms": "Si4–N2", "group": "NH(C)(C), which leaves", "length_ang": 2.482, "bond_order": 0.21, "charge": -0.5, "hydrogen_bonds_accepted": 0}, {"atoms": "Si4–O5", "group": "OH", "length_ang": 1.652, "bond_order": 0.72, "charge": -0.86, "hydrogen_bonds_accepted": 1, "angle_from_the_leaving_atom": 83}, {"atoms": "Si4–O6", "group": "OH", "length_ang": 1.641, "bond_order": 0.76, "charge": -0.89, "hydrogen_bonds_accepted": 0, "angle_from_the_leaving_atom": 84}, {"atoms": "Si4–O7", "group": "OH", "length_ang": 1.657, "bond_order": 0.71, "charge": -0.87, "hydrogen_bonds_accepted": 1, "angle_from_the_leaving_atom": 83}, {"atoms": "Si4–O9", "group": "OH", "length_ang": 1.696, "bond_order": 0.63, "charge": -0.86, "hydrogen_bonds_accepted": 1, "angle_from_the_leaving_atom": 177}]}, "the products' complex"], "barrier_at_25_C_kJ_per_mol": {"ωB97M-V": 36.1, "PBE0-D3(BJ)": 37.9, "r²SCAN-D4": 31.9, "LC-ωPBE-D3(BJ)": 37.9, "ωB97M-V in C-PCM": 45.8}}, "net_reaction": {"about": "That bond's reaction with the neutral reagent, between separate molecules in the continuum with no explicit water, each at 1 mol/L but for water, which is pure. Against eight measured equilibria, ωB97M-V's net reactions are 28 kJ/mol (109%) too favourable for the four in which HF replaces a borate's OH, and 6 (47%) off on average for the rest.", "smiles": "CN(C)[Si](O)(O)O + O >> CNC + O[Si](O)(O)O", "free_energy_at_25_C_kJ_per_mol": {"ωB97M-V": -62.7, "PBE0-D3(BJ)": -60.9, "r²SCAN-D4": -66.4, "LC-ωPBE-D3(BJ)": -58.7, "CCSD(T)": -62.4, "ωB97M-V in C-PCM": -57.0}, "energy_without_thermal_terms_by_ωB97M-V_kJ_per_mol": -49.9}, "starts_in_the_search": 10445, "series": ["Si(OH)₃ bound to N, in which what changes is the group that leaves", "Si(OH)₃–N(CH₃)₂ with each etchant"], "structures_ang": {"the separate cluster": ["C -0.734 -1.609 0.202", "N -0.436 -0.232 -0.171", "C -1.621 0.531 -0.548", "Si 1.054 0.529 0.104", "O 1.184 1.485 1.444", "O 1.303 1.565 -1.148", "O 2.243 -0.597 0.274", "H 0.183 -2.155 0.464", "H -1.419 -1.657 1.071", "H -1.221 -2.142 -0.635", "H -2.350 0.585 0.283", "H -2.131 0.061 -1.409", "H -1.355 1.558 -0.833", "H 1.069 1.070 2.311", "H 1.915 2.305 -1.016", "H 2.316 -1.298 -0.391"], "the reactants' complex": ["C 0.313 -2.583 1.060", "N -0.367 -1.668 0.091", "C -1.162 -2.435 -0.919", "Si -1.336 -0.322 0.910", "O -0.346 0.348 1.983", "O -2.624 -1.012 1.609", "O -1.897 0.603 -0.280", "O 1.904 1.367 1.133", "O -0.146 1.979 -1.728", "O 0.961 3.767 0.029", "O 1.590 -0.089 -1.230", "H 0.965 -1.995 1.715", "H -0.445 -3.107 1.657", "H 0.908 -3.312 0.496", "H -1.597 -1.736 -1.643", "H -1.959 -2.988 -0.406", "H -0.492 -3.136 -1.432", "H 0.533 0.761 1.696", "H -2.531 -1.514 2.433", "H -1.278 1.151 -0.843", "H 1.658 2.261 0.806", "H 2.017 0.835 0.314", "H 0.393 -1.179 -0.439", "H -0.451 2.379 -2.557", "H 0.225 2.714 -1.182", "H 0.322 4.258 0.571", "H 1.589 4.436 -0.290", "H 2.194 -0.413 -1.914", "H 1.058 0.631 -1.642"], "saddle 1": ["C -0.535 -1.240 3.218", "N 0.459 -1.094 2.113", "C 1.453 -0.029 2.442", "Si -0.319 -0.899 0.394", "O -1.084 0.496 0.731", "O -1.122 -2.325 0.504", "O 1.095 -0.890 -0.406", "O 1.505 0.222 -2.852", "O -1.354 -0.776 -1.605", "O -1.792 1.864 -1.498", "O 0.494 2.808 -2.555", "H -0.001 -1.435 4.157", "H -1.211 -2.071 2.993", "H -1.106 -0.308 3.305", "H 1.917 -0.260 3.410", "H 2.218 0.009 1.659", "H 0.933 0.934 2.502", "H -1.411 1.080 0.006", "H -1.716 -2.543 -0.229", "H 0.983 -1.978 2.074", "H 1.032 -0.202 -3.587", "H 1.185 -0.520 -1.318", "H 2.444 0.164 -3.094", "H -0.868 -1.120 -2.371", "H -1.599 0.158 -1.823", "H -1.005 2.332 -1.889", "H -2.576 2.398 -1.692", "H 0.935 1.934 -2.669", "H 1.046 3.289 -1.920"], "intermediate 1": ["C -0.338 -1.446 3.164", "N 0.572 -0.835 2.156", "C 1.427 0.201 2.797", "Si -0.309 -0.253 0.516", "O -0.862 -1.796 0.293", "O -1.165 0.860 1.388", "O 1.152 0.136 -0.127", "O 1.338 1.044 -2.733", "O -1.267 0.298 -1.063", "O -0.639 2.721 -1.826", "O -0.530 -0.945 -3.313", "H 0.257 -1.839 4.000", "H -0.908 -2.258 2.702", "H -1.025 -0.677 3.536", "H 0.788 1.016 3.160", "H 1.966 -0.244 3.644", "H 2.142 0.591 2.065", "H -1.497 -1.959 -0.418", "H -1.864 1.352 0.937", "H 1.204 -1.581 1.845", "H 2.193 1.078 -3.188", "H 1.223 0.475 -1.048", "H 0.820 0.331 -3.166", "H -1.067 -0.221 -1.894", "H -1.142 1.266 -1.328", "H -1.200 3.116 -2.511", "H 0.147 2.366 -2.300", "H -1.150 -0.918 -4.060", "H -0.268 -1.876 -3.229"], "saddle 2": ["C -2.640 0.375 1.435", "N -1.555 -0.613 1.560", "C -1.008 -0.635 2.929", "Si 0.145 -0.467 -0.179", "O 0.750 -1.826 0.525", "O -1.122 -0.647 -1.215", "O 0.431 1.019 0.494", "O 1.369 -0.304 -1.350", "O 2.029 -2.459 -2.788", "O 1.957 1.688 -2.617", "O 1.413 3.288 -0.712", "H -3.097 0.320 0.437", "H -3.426 0.209 2.192", "H -2.240 1.391 1.576", "H -0.251 -1.425 3.025", "H -0.532 0.331 3.155", "H -1.800 -0.811 3.676", "H 0.211 -2.341 1.139", "H -2.000 -0.879 -0.885", "H -0.114 1.308 1.237", "H -1.962 -1.536 1.379", "H 1.605 -1.124 -1.865", "H 1.665 0.762 -2.068", "H 1.242 -2.935 -3.099", "H 2.522 -3.115 -2.270", "H 1.347 1.817 -3.364", "H 1.786 2.444 -1.939", "H 1.081 2.536 -0.163", "H 2.192 3.629 -0.245"], "the products' complex": ["C -1.384 -1.938 -1.569", "N -0.508 -0.749 -1.427", "C 0.048 -0.232 -2.700", "Si -0.737 2.010 1.116", "O 0.672 2.025 0.304", "O -0.708 1.146 2.489", "O -1.781 1.390 -0.006", "O 1.540 -1.436 0.419", "O -1.206 3.502 1.603", "O 2.870 0.807 1.324", "O -0.542 -1.501 2.198", "H -0.805 -2.757 -2.016", "H -2.233 -1.682 -2.215", "H -1.742 -2.230 -0.574", "H 0.649 -1.020 -3.173", "H 0.676 0.639 -2.478", "H -0.778 0.057 -3.362", "H 1.488 1.648 0.716", "H -0.665 0.151 2.410", "H -2.723 1.332 0.211", "H 0.208 -1.587 1.561", "H 2.112 -0.696 0.729", "H 2.127 -2.193 0.276", "H 0.278 -0.985 -0.783", "H -1.221 4.222 0.955", "H -1.043 0.009 -0.957", "H 3.724 1.060 0.938", "H 2.998 0.856 2.285", "H -1.315 -1.846 1.725"], "saddle 3": ["C -1.372 0.640 -2.151", "N -1.005 1.590 -1.067", "C -0.478 2.853 -1.647", "Si 0.072 0.784 0.430", "O 0.016 2.284 1.140", "O -1.180 -0.267 0.630", "O 1.330 0.401 -0.608", "O 1.956 -2.319 -0.737", "O -1.293 -2.651 2.154", "O 1.002 0.061 1.810", "O 1.338 -2.334 1.823", "H -0.476 0.380 -2.730", "H -2.102 1.112 -2.824", "H -1.800 -0.268 -1.715", "H -0.318 3.586 -0.851", "H 0.475 2.656 -2.158", "H -1.194 3.250 -2.381", "H 0.370 2.336 2.040", "H -1.137 -1.008 1.267", "H 1.318 0.731 -1.518", "H 2.893 -2.462 -0.941", "H 1.821 -1.344 -0.789", "H -1.879 1.834 -0.590", "H -1.823 -3.320 1.692", "H -1.600 -2.670 3.075", "H 1.857 0.482 1.992", "H 1.203 -1.166 1.846", "H 1.599 -2.505 0.866", "H 0.407 -2.665 1.940"], "intermediate 2": ["C -1.903 -2.021 -0.965", "N -1.688 -0.572 -0.710", "C -2.994 0.137 -0.674", "Si -0.480 -0.166 0.819", "O -0.597 1.431 0.361", "O 0.671 -1.089 0.028", "O -1.623 -0.851 1.809", "O 2.917 1.007 1.693", "O 0.677 0.150 2.161", "O 2.855 2.010 -0.635", "O 1.793 0.086 -2.208", "H -0.937 -2.522 -1.081", "H -2.444 -2.457 -0.117", "H -2.499 -2.149 -1.880", "H -3.546 -0.059 -1.604", "H -3.579 -0.233 0.177", "H -2.827 1.213 -0.563", "H -0.052 2.046 0.871", "H 1.471 -1.291 0.535", "H -1.380 -0.952 2.740", "H 3.548 0.267 1.714", "H 2.927 1.403 0.731", "H -1.182 -0.205 -1.523", "H 1.903 0.613 1.913", "H 0.331 0.609 2.942", "H 3.731 2.253 -0.973", "H 2.489 1.343 -1.279", "H 1.329 -0.403 -1.489", "H 1.089 0.404 -2.793"], "saddle 4": ["C 1.866 -1.364 -2.323", "N 1.512 -1.370 -0.894", "C 0.605 -2.486 -0.572", "Si 0.738 0.830 -0.043", "O -0.535 0.547 -1.057", "O 2.176 1.365 -0.624", "O 0.761 0.050 1.419", "O -2.187 2.252 1.617", "O 0.129 2.319 0.491", "O -1.523 0.198 2.999", "O -3.166 1.319 -0.555", "H 2.614 -0.587 -2.529", "H 0.971 -1.153 -2.927", "H 2.274 -2.339 -2.644", "H 1.036 -3.457 -0.871", "H 0.394 -2.510 0.506", "H -0.348 -2.358 -1.108", "H -0.549 -0.266 -1.580", "H 2.875 0.744 -0.865", "H 1.226 -0.793 1.512", "H -2.727 1.888 0.821", "H -1.260 2.395 1.205", "H 2.376 -1.515 -0.365", "H -2.034 1.459 2.254", "H 0.753 2.876 0.980", "H -1.307 0.368 3.930", "H -0.658 0.070 2.543", "H -2.284 0.985 -0.843", "H -3.729 0.533 -0.477"]}, "run_times": ["search by a learned potential (OrbMol-v2) plus a model of solvation (29 atoms): 972 s on 32 vCPUs (AMD EPYC).", "convergence of saddles, with the descents to their ends, by B3LYP-D4 in C-PCM water, in PySCF, 4 runs (29 atoms): 465 to 1,079 s each on 8 vCPUs (AMD EPYC, Intel Xeon).", "relaxation of the lowest candidates by B3LYP-D4 in C-PCM water, in PySCF, 5 runs (29 atoms): 45 to 454 s each on 8 vCPUs (AMD EPYC, Intel Xeon).", "vibrations by B3LYP-D4 in C-PCM water, in PySCF, 9 runs (16 to 29 atoms): 126 to 1,117 s each on 16 vCPUs (AMD EPYC, Intel Xeon).", "search by a learned potential (OrbMol-v2) plus a model of solvation, 2 runs (13 to 16 atoms): 71 to 310 s each on 16 vCPUs (AMD EPYC).", "relaxation of the lowest candidates by B3LYP-D4 in C-PCM water, in PySCF, 5 runs (3 to 16 atoms): 17 to 198 s each on 4 vCPUs (AMD EPYC).", "vibrations by B3LYP-D4 in C-PCM water, in PySCF, 4 runs (3 to 13 atoms): 7 to 149 s each on 4 vCPUs (AMD EPYC, Intel Xeon).", "search by a learned potential (OrbMol-v2) plus a model of solvation, 3 runs (3 to 10 atoms): 10 to 208 s each on 4 vCPUs (AMD EPYC).", "def2-TZVPD single points in PySCF, in four functionals in SMD water, and in ωB97M-V also in C-PCM and a vacuum, 13 runs (3 to 29 atoms): 18 to 1,296 s each on 4 vCPUs (AMD EPYC, Intel Xeon)."]}